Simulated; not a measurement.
{"formula": "Hf2MnGa", "space_group": "P4/mmm", "property": "optical response and colour of a metal", "method": {"name": "r²SCAN", "program": "dft", "known_error": "In our tests on 21 metals, its reflectance near 633 nm missed the measured one by 4 percentage points in the median, but by 19 to 28 in copper, TiN and AuAl₂, and in an earlier test by 38 in VN."}, "notes": ["The spectrum is that of independent particles, without local fields or spin–orbit coupling. The free electrons' damping isn't calculated, but taken as 0.1 eV. The transitions between bands are smeared by 0.1 eV, and their lifetimes, which would smooth peaks and dips, are left out.", "A reflectance is a flat surface's at normal incidence, and the colour is that of its mirror reflection in daylight. They and ε are means over polarisations. The film is free-standing and has that mean ε, and the sunlight is AM1.5G. The sphere is far smaller than the wavelength, and a value for a range is a mean over photon energy.", "The lowest plasmon is taken as the first energy at which ε₁ rises through zero with an ε₂ under 2, or under 5 if that zero is sharp. The strongest peak of energy loss can lie far higher. Over 8 eV ε₁ often grazes zero, so the plasmon can be many eV wide, and another zero could have counted. Its energy hasn't been tested against measurement."], "structure": {"cell": {"a": 3.238, "c": 6.408}, "sites": [["Hf", "2g", 0, 0, 0.2343], ["Mn", "1c", 0.5, 0.5, 0], ["Ga", "1d", 0.5, 0.5, 0.5]], "relaxed_in": "r²SCAN", "starting_structure": "a calculated one from the Alexandria database"}, "values": {"unscreened_plasma_energy_of_free_electrons_eV": 2.8, "least_unscreened_plasma_energy_over_polarisations_eV": 2.72, "polarisation_of_plasmon_and_onset": "none, as they are those of the mean ε", "lowest_plasmon_eV": 15.7, "interband_onset_eV": null, "reflectance_percent": {"450 nm": 56, "550 nm": 55, "633 nm": 56, "650 nm": 56}, "permittivity_at_633_nm": {"ε1": 15, "ε2": 30}, "interband_ε2": {"0.5 eV": 24, "0.75 eV": 17, "1 eV": 15, "1.25 eV": 17, "1.5 eV": 23, "2 eV": 30, "3 eV": 22, "5 eV": 9.6}, "colour_CIELAB": {"L*": 79, "a*": 0, "b*": -1, "C*": 1}, "sunlight_absorbed_by_an_opaque_piece_percent": 47, "daylight_through_a_10_nm_film_percent": 14, "width_of_hyperbolic_range_eV": 0.0, "absorption_of_a_small_sphere_in_water_um2_per_um3": {"400 to 700 nm": 8.1, "700 to 1350 nm": 2.4}, "mean_interband_ε2_from_800_to_2500_nm": 18}, "ground_state": {"method": "r²SCAN", "program": "dft", "energy_above_hull_meV_per_atom": 115, "magnetic_order": "none"}, "notes_on_the_results": {"notes": ["The free electrons' plasma energy is 2.80 eV (2.7 across c and 3.0 along c). The mean ε₁ first rises through zero at 0.46 eV, but with an ε₂ of 32 that is too damped to count as a plasmon. The lowest zero that is sharp, or has little loss, is the plasmon at 15.70 eV.", "Up to 8 eV, the mean ε₂ of the transitions between bands has local peaks of 31 at 1.9 eV and 28 at 3.4 eV. It is already over 1 at 0.3 eV, the lowest energy that is looked at, so no onset is given. A clear window, in which it stays under 1 just above the plasmon, is looked for only where the plasmon lies under 5 eV.", "At 633 nm, depending on the polarisation, it reflects 57% across c and 53% along c, a contrast of 4 points.", "The absorption of a small sphere of it in water has no strong, clear peak between 0.5 and 5 eV, but rises to 55 μm² per μm³ by 5 eV. The sphere's plasmon needs ε₁ near −3.5 and a small ε₂."]}, "run_times": {"this_property": ["r²SCAN single point with independent-particle optics (4 atoms, 968 k-points, 484-point k-mesh for the optics, 77 bands, k·p interpolation between the k-points): 45 s on 4 vCPUs (AMD EPYC)."]}}